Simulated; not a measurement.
{"material": "Pt(001) on Ta₂O₅(100) (B-type pentoxide structure)", "family": "metal films on oxides and halides", "design": {"metal": "Pt(001)", "substrate": "Ta2O5(100)"}, "interface": "Pt(001) on Ta₂O₅(100) (B-type pentoxide structure)", "metal_structure": "fcc", "model": "A clean film on a clean face, at 0 K. It is strained to a common cell with at least six of its atoms to a layer, and never to a smaller one or a multiple of that, even where the two lattices match, so it usually meets the face at many different sites. The work of adhesion is the work to part them, or twice the metal's surface energy if that is less. The contact angle follows from it by the Young–Dupré equation.", "method": "r²SCAN+rVV10 with PAW at 450 eV, in the DFT code. The learned potential PET-MAD searched for the face's reconstruction and the film's placing, and DFT relaxed the lowest that it found, with the ceramic's lower half held and the film's outer layers rigid. There is no dipole correction. Each material's crystal and surface energy, and an insulator's band edges, were calculated once beforehand, and aren't among this design's timed runs.", "check_against_measurements": {"summary": "The work of adhesion was compared with published wetting, mostly read at second hand (Harding 1970, Ogino 1973, Li 1992, Gladkikh 2015, and others). Nearly all is of liquid drops, whose works were divided by 0.78, the median ratio of the liquids' measured tensions to the calculated surface energies. On 46 pairs, changes were 0.73 J/m² off, against 0.84 for predicting none, but changes of substrate alone were no better than predicting none, and Fe, Co and Ni on silica came out about 1 J/m² too low. So the least change is supported only for a change of metal. A single contact angle, fitted to all pairs, does better, at 0.60. Pairs that reacted in the laboratory were left out, though some are allowed here, such as Ti on MgO. The angle was not scored, and the height and the barrier are unchecked. Three pairs that were found later, on Y₂O₃ and BaTiO₃, were missed by 0.4 to 0.6 J/m², and leave those figures nearly as they are. Only 16 of the listed crystals were compared, so the rest are unchecked, as are films of Sb, Bi and compounds.", "properties": {"work of adhesion": {"bar": "missed, with an error in a change of 0.73 J/m² where at most 0.45 was allowed, and 73% of signs right where 80% were needed", "least_change_taken_as_resolved": "0.8 J/m²"}}, "failed": {"a work of adhesion's change between two substrates": "an error in a change of 0.68 J/m², against a bar of 0.45 and 0.60 for predicting no change"}}, "warnings": ["There is no Hubbard U, and no spin unless the metal is a magnet, so electrons that pass to the oxide's cations are poorly described."], "work_of_adhesion_J_per_m2": 1.18, "work_to_part_J_per_m2": 1.18, "work_to_part_before_sides_relax_J_per_m2": 1.71, "work_to_part_by_PET_MAD_J_per_m2": 0.65, "given_back_as_sides_relax_J_per_m2": {"film": 0.1, "ceramic": 0.43}, "contact_angle_degrees": 122, "metal_surface_energy_J_per_m2": 2.5, "ceramic_surface_energy_mean_of_both_faces_J_per_m2": 1.26, "first_layer_above_highest_ceramic_atom_angstrom": 1.94, "first_layer_to_nearest_ceramic_atom": {"Pt–O": {"least_angstrom": 2.09, "mean_angstrom": 2.46, "film_atoms": 10, "film_atoms_near_the_least": 6, "near_means_within_angstrom": 0.35}, "Pt–Ta": {"least_angstrom": 2.85, "mean_angstrom": 3.06, "film_atoms": 10, "film_atoms_near_the_least": 6, "near_means_within_angstrom": 0.35}}, "in_the_top_angstrom_of_a_cell_of_the_bare_face": "4 O and 2 Ta", "area_angstrom2": 80.1, "film_principal_strains": [0.0474, -0.0071], "angle_as_laid_between_film_shortest_in_plane_bond_and_face_shortest_repeat_degrees": 0.0, "k_mesh": [5, 2, 1], "electron_barrier_with_HSE06_edges_eV": 1.31, "ceramic_HSE06_gap_on_its_mesh_eV": 4.79, "barrier_range_over_the_middle_atoms_eV": 0.11, "barrier_definition": "The bulk's HSE06 conduction edge, lined up on the electrostatic potential at the slab's middle atoms, less the slab's r²SCAN+rVV10 Fermi level. The range is the span of those atoms' line-ups. That span is between single sites of a thin, relaxed slab, and isn't the mean's error. In 173 test designs the innermost atoms alone moved the mean by at most about 0.25 eV.", "bulk_HSE06_and_r2SCAN_edges_seconds_on_16_CPUs": 100, "crystals": ["Ta₂O₅ is indexed in C2/c, with a = 12.782 Å, b = 4.846 Å, c = 5.512 Å, β = 104.2°, as DFT relaxed it. It started from the Crystallography Open Database's entry 1528678, of Nb2O5, which PET-MAD relaxed first."], "structure_relaxed_by_PET_MAD": {"cell_angstrom": [[0.0, 5.512, 0.0], [-14.537, 0.0, 0.0], [0.0, 0.0, 30.096]], "elements": ["O", "O", "O", "O", "O", "O", "Ta", "Ta", "Ta", "Ta", "Ta", "Ta", "O", "O", "O", "O", "O", "O", "O", "O", "O", "O", "O", "O", "O", "O", "O", "O", "O", "O", "Ta", "Ta", "Ta", "Ta", "Ta", "Ta", "O", "O", "O", "O", "O", "O", "O", "O", "O", "O", "O", "O", "Ta", "Ta", "Ta", "Ta", "Ta", "Ta", "O", "O", "O", "O", "O", "O", "O", "O", "O", "O", "O", "O", "O", "O", "O", "O", "O", "O", "Ta", "Ta", "Ta", "Ta", "Ta", "Ta", "O", "O", "O", "O", "O", "O", "Pt", "Pt", "Pt", "Pt", "Pt", "Pt", "Pt", "Pt", "Pt", "Pt", "Pt", "Pt", "Pt", "Pt", "Pt", "Pt", "Pt", "Pt", "Pt", "Pt", "Pt", "Pt", "Pt", "Pt", "Pt", "Pt", "Pt", "Pt", "Pt", "Pt", "Pt", "Pt", "Pt", "Pt", "Pt", "Pt", "Pt", "Pt", "Pt", "Pt"], "positions_angstrom": [[-9.545, 0.429, 5.5], [-4.699, 0.429, 5.5], [-14.391, 0.429, 5.5], [-4.989, 3.185, 5.5], [-0.143, 3.185, 5.5], [-9.835, 3.185, 5.5], [-8.612, 4.433, 6.303], [-3.766, 4.433, 6.303], [-13.458, 4.433, 6.303], [-5.924, 1.677, 6.302], [-1.078, 1.677, 6.302], [-10.769, 1.677, 6.302], [-7.401, 2.927, 6.341], [-2.555, 2.927, 6.341], [-12.247, 2.927, 6.341], [-7.133, 0.17, 6.339], [-2.287, 0.17, 6.339], [-11.979, 0.17, 6.339], [-9.205, 4.53, 8.094], [-4.359, 4.53, 8.094], [-14.05, 4.53, 8.094], [-5.333, 1.773, 8.094], [-0.487, 1.773, 8.094], [-10.179, 1.773, 8.094], [-6.991, 3.645, 9.439], [-2.145, 3.645, 9.439], [-11.836, 3.645, 9.439], [-7.547, 0.889, 9.439], [-2.701, 0.889, 9.439], [-12.393, 0.889, 9.439], [-6.042, 2.117, 9.828], [-1.196, 2.117, 9.828], [-10.888, 2.117, 9.828], [-8.495, 4.873, 9.827], [-3.649, 4.873, 9.827], [-13.341, 4.873, 9.827], [-5.196, 0.32, 10.637], [-0.35, 0.32, 10.637], [-10.042, 0.32, 10.637], [-9.341, 3.076, 10.637], [-4.496, 3.076, 10.637], [-14.187, 3.076, 10.637], [-6.925, 1.999, 11.768], [-2.071, 2.003, 11.768], [-11.765, 2.005, 11.768], [-7.62, 4.76, 11.767], [-2.767, 4.756, 11.768], [-12.464, 4.762, 11.767], [-6.063, 0.192, 12.552], [-1.212, 0.192, 12.532], [-10.917, 0.199, 12.56], [-8.478, 2.95, 12.532], [-3.626, 2.949, 12.555], [-13.309, 2.957, 12.563], [-5.132, 4.173, 12.95], [-0.278, 4.182, 12.967], [-9.982, 4.182, 12.958], [-9.413, 1.426, 12.964], [-4.558, 1.418, 12.95], [-14.248, 1.428, 12.958], [-7.782, 3.317, 14.295], [-2.975, 3.299, 14.33], [-12.6, 3.313, 14.323], [-6.718, 0.54, 14.325], [-1.911, 0.56, 14.293], [-11.63, 0.556, 14.319], [-9.426, 5.15, 15.827], [-4.554, 5.09, 15.908], [-14.168, 5.145, 15.886], [-5.128, 2.33, 15.902], [-0.255, 2.388, 15.828], [-10.052, 2.39, 15.883], [-8.493, 3.481, 16.023], [-3.591, 3.443, 16.111], [-13.25, 3.465, 16.093], [-6.096, 0.687, 16.102], [-1.194, 0.721, 16.019], [-10.972, 0.71, 16.085], [-7.628, 1.805, 16.705], [-2.676, 1.808, 16.817], [-12.463, 1.802, 16.908], [-7.003, 4.567, 16.814], [-2.053, 4.56, 16.705], [-11.75, 4.561, 16.901], [-10.567, 1.485, 18.862], [-7.776, 1.443, 18.744], [-4.946, 1.47, 18.838], [-1.814, 1.456, 18.728], [-13.592, 1.472, 18.734], [-10.622, 4.229, 18.733], [-7.864, 4.205, 18.724], [-4.726, 4.225, 18.839], [-1.888, 4.203, 18.743], [-13.64, 4.242, 18.863], [-12.11, 2.967, 20.713], [-9.201, 3.075, 20.681], [-6.3, 2.98, 20.701], [-3.354, 2.968, 20.726], [-0.515, 3.028, 20.735], [-12.101, 0.212, 20.712], [-9.161, 0.272, 20.736], [-6.323, 0.212, 20.724], [-3.376, 0.223, 20.702], [-0.477, 0.318, 20.683], [-10.651, 1.663, 22.633], [-7.743, 1.663, 22.633], [-4.836, 1.663, 22.633], [-1.928, 1.663, 22.633], [-13.558, 1.663, 22.633], [-10.651, 4.419, 22.633], [-7.743, 4.419, 22.633], [-4.836, 4.419, 22.633], [-1.928, 4.419, 22.633], [-13.558, 4.419, 22.633], [-12.105, 3.041, 24.596], [-9.197, 3.041, 24.596], [-6.29, 3.041, 24.596], [-3.382, 3.041, 24.596], [-0.475, 3.041, 24.596], [-12.105, 0.285, 24.596], [-9.197, 0.285, 24.596], [-6.29, 0.285, 24.596], [-3.382, 0.285, 24.596], [-0.475, 0.285, 24.596]]}, "structure_relaxed_by_DFT": {"cell_angstrom": [[0.0, 5.512, 0.0], [-14.537, 0.0, 0.0], [0.0, 0.0, 30.096]], "elements": ["O", "O", "O", "O", "O", "O", "Ta", "Ta", "Ta", "Ta", "Ta", "Ta", "O", "O", "O", "O", "O", "O", "O", "O", "O", "O", "O", "O", "O", "O", "O", "O", "O", "O", "Ta", "Ta", "Ta", "Ta", "Ta", "Ta", "O", "O", "O", "O", "O", "O", "O", "O", "O", "O", "O", "O", "Ta", "Ta", "Ta", "Ta", "Ta", "Ta", "O", "O", "O", "O", "O", "O", "O", "O", "O", "O", "O", "O", "O", "O", "O", "O", "O", "O", "Ta", "Ta", "Ta", "Ta", "Ta", "Ta", "O", "O", "O", "O", "O", "O", "Pt", "Pt", "Pt", "Pt", "Pt", "Pt", "Pt", "Pt", "Pt", "Pt", "Pt", "Pt", "Pt", "Pt", "Pt", "Pt", "Pt", "Pt", "Pt", "Pt", "Pt", "Pt", "Pt", "Pt", "Pt", "Pt", "Pt", "Pt", "Pt", "Pt", "Pt", "Pt", "Pt", "Pt", "Pt", "Pt", "Pt", "Pt", "Pt", "Pt"], "positions_angstrom": [[-9.545, 0.429, 5.5], [-4.699, 0.429, 5.5], [-14.391, 0.429, 5.5], [-4.989, 3.185, 5.5], [-0.143, 3.185, 5.5], [-9.835, 3.185, 5.5], [-8.612, 4.433, 6.303], [-3.766, 4.433, 6.303], [-13.458, 4.433, 6.303], [-5.924, 1.677, 6.302], [-1.078, 1.677, 6.302], [-10.769, 1.677, 6.302], [-7.401, 2.927, 6.341], [-2.555, 2.927, 6.341], [-12.247, 2.927, 6.341], [-7.133, 0.17, 6.339], [-2.287, 0.17, 6.339], [-11.979, 0.17, 6.339], [-9.205, 4.53, 8.094], [-4.359, 4.53, 8.094], [-14.05, 4.53, 8.094], [-5.333, 1.773, 8.094], [-0.487, 1.773, 8.094], [-10.179, 1.773, 8.094], [-6.991, 3.645, 9.439], [-2.145, 3.645, 9.439], [-11.836, 3.645, 9.439], [-7.547, 0.889, 9.439], [-2.701, 0.889, 9.439], [-12.393, 0.889, 9.439], [-6.042, 2.117, 9.828], [-1.196, 2.117, 9.828], [-10.888, 2.117, 9.828], [-8.495, 4.873, 9.827], [-3.649, 4.873, 9.827], [-13.341, 4.873, 9.827], [-5.196, 0.32, 10.637], [-0.35, 0.32, 10.637], [-10.042, 0.32, 10.637], [-9.341, 3.076, 10.637], [-4.496, 3.076, 10.637], [-14.187, 3.076, 10.637], [-6.922, 2.011, 11.748], [-2.073, 2.014, 11.746], [-11.765, 2.015, 11.752], [-7.62, 4.77, 11.746], [-2.771, 4.767, 11.748], [-12.465, 4.772, 11.752], [-6.072, 0.21, 12.558], [-1.224, 0.212, 12.538], [-10.923, 0.217, 12.568], [-8.469, 2.968, 12.539], [-3.621, 2.966, 12.559], [-13.307, 2.973, 12.568], [-5.126, 4.195, 12.942], [-0.281, 4.201, 12.952], [-9.973, 4.201, 12.95], [-9.412, 1.444, 12.952], [-4.568, 1.438, 12.943], [-14.257, 1.445, 12.95], [-7.738, 3.352, 14.267], [-2.931, 3.32, 14.3], [-12.596, 3.334, 14.302], [-6.764, 0.563, 14.299], [-1.955, 0.597, 14.267], [-11.634, 0.577, 14.302], [-9.405, 5.181, 15.799], [-4.568, 5.11, 15.803], [-14.207, 5.178, 15.814], [-5.126, 2.353, 15.805], [-0.287, 2.425, 15.799], [-10.025, 2.422, 15.812], [-8.478, 3.526, 15.992], [-3.609, 3.483, 16.074], [-13.273, 3.518, 16.078], [-6.085, 0.726, 16.072], [-1.215, 0.77, 15.991], [-10.957, 0.761, 16.078], [-7.613, 1.843, 16.659], [-2.712, 1.839, 16.794], [-12.491, 1.806, 16.79], [-6.978, 4.594, 16.792], [-2.081, 4.6, 16.659], [-11.739, 4.562, 16.791], [-10.567, 1.472, 18.812], [-7.823, 1.513, 18.707], [-4.985, 1.458, 18.764], [-1.779, 1.525, 18.691], [-13.584, 1.473, 18.682], [-10.635, 4.228, 18.68], [-7.906, 4.277, 18.691], [-4.699, 4.214, 18.763], [-1.856, 4.273, 18.707], [-13.652, 4.228, 18.811], [-12.106, 2.919, 20.621], [-9.206, 3.003, 20.636], [-6.316, 2.94, 20.62], [-3.364, 2.908, 20.629], [-0.516, 2.96, 20.674], [-12.114, 0.163, 20.621], [-9.167, 0.203, 20.674], [-6.32, 0.152, 20.629], [-3.367, 0.185, 20.62], [-0.476, 0.248, 20.636], [-10.656, 1.594, 22.504], [-7.749, 1.594, 22.504], [-4.842, 1.594, 22.504], [-1.934, 1.594, 22.504], [-13.564, 1.594, 22.504], [-10.656, 4.35, 22.504], [-7.749, 4.35, 22.504], [-4.842, 4.35, 22.504], [-1.934, 4.35, 22.504], [-13.564, 4.35, 22.504], [-12.11, 2.972, 24.466], [-9.203, 2.972, 24.466], [-6.295, 2.972, 24.466], [-3.388, 2.972, 24.466], [-0.48, 2.972, 24.466], [-12.11, 0.216, 24.466], [-9.203, 0.216, 24.466], [-6.295, 0.216, 24.466], [-3.388, 0.216, 24.466], [-0.48, 0.216, 24.466]]}, "run_times": ["search of a film's placings with PET-MAD (124 atoms): 89 s on 16 vCPUs (AMD EPYC).", "r²SCAN+rVV10 relaxation of a slab, 5 runs (40 to 124 atoms): 41 to 510 s each on 16 vCPUs (AMD EPYC).", "r²SCAN+rVV10 levels of a slab (124 atoms): 152 s on 16 vCPUs (AMD EPYC)."]}